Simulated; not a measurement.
{"formula": "CaPdF6", "space_group": "P-31c", "property": "orbital make-up of the electronic states", "method": {"name": "r²SCAN, with Löwdin's projections of the states", "program": "our DFT code", "known_error": "In our tests on 61 crystals, our DFT code and VASP agreed within 0.05 eV on a centre and 1 point on a share nine times in ten, but another choice of orbitals often changes a share by 10 to 60% of itself, and typically moves a centre by 0.1 eV, or by 0.3 for an early metal's d and 0.7 for a metal's p."}, "notes": ["Our DFT code projects the states on free atoms' orbitals, made orthogonal by Löwdin's method, and our own script averages over energy, so counts and shares are approximate.", "A shell's centre is the mean energy of the middle 80% of its filled states, over all its element's atoms, and its marks are the means around their 10% and 90% points. Its count includes its share of the bonds, so a formally empty shell has one too.", "What a shell has below the lowest energy that is counted, as in the 2s bands of N, O and F, is left out, so its count can be short.", "Energies are from the valence-band top, and states are counted down to −12 eV. A shell may have gaps between its marks, so its centre is a mean and needn't be a level. Weight in a distant band can pull a mark far out, and the centre too.", "The shares of the highest filled and the lowest empty state are means over any states that are degenerate with them. Those within 0.3 eV can differ, since a flatter band nearby can outweigh that state.", "The rest of the states lies in shells that aren't named, such as most elements' outer s, or in no orbital, as between the atoms. Most metals' empty p shells aren't projected on, so their neighbours' counts and shares take in part of that weight.", "The empty d shell of Ca is projected on for the shares, and not for the counts.", "The d shell of Ca is wide enough to take in part of the neighbours' states, so its weight in the filled states can be too high.", "The remaining notes are on the crystal's structure and ground state.", "In our tests on compounds of Rh, Ir, Pd, Pt or Au with oxygen or a halogen, the gap in r²SCAN was typically 30 to 50% narrower than HSE06's, which may itself be too wide."], "structure": {"cell": {"a": 5.138, "c": 9.857}, "sites": [["Ca", "2c", "1/3", "2/3", 0.25], ["Pd", "2b", 0, 0, 0], ["F", "12i", 0.0085, 0.3055, 0.6139]], "relaxed_in": "r²SCAN", "starting_structure": "a calculated one from the Alexandria database"}, "values": {"filled_shells": {"Pd 4d": {"electrons_per_atom": 7.5, "centre_eV": -3.31, "lower_mark_eV": -5.7, "upper_mark_eV": -0.2}, "F 2p": {"electrons_per_atom": 5.6, "centre_eV": -2.55, "lower_mark_eV": -4.9, "upper_mark_eV": -0.9}}, "shares_within_0.3_eV_of_the_valence_band_top_percent": {"F 2p": 55, "Pd 4d": 43, "Ca 3d": 1, "the rest": 2}, "shares_within_0.3_eV_of_the_conduction_band_bottom_percent": {"Pd 4d": 50, "F 2p": 43, "Ca 3d": 1, "the rest": 5}, "shares_of_the_highest_filled_state_percent": {"F 2p": 58, "Pd 4d": 40, "the rest": 1}, "shares_of_the_lowest_empty_state_percent": {"Pd 4d": 51, "F 2p": 40, "Ca 3d": 2, "the rest": 6}}, "ground_state": {"method": "r²SCAN", "program": "our DFT code", "energy_above_hull_meV_per_atom": 0, "magnetic_order": "none"}, "run_times": {"this_property": ["Our DFT code, r²SCAN single point with density of states, 2 runs (16 atoms, 108 k-points, 1,014-point k-mesh for the density of states): 14 s each on 16 vCPUs (AMD EPYC).", "Of these, the runs added for the analysis of the shells (methods run: r²SCAN) used 3.7 vCPU-minutes.", "Of these, the runs added for the analysis of the band edges (methods run: r²SCAN) used 3.7 vCPU-minutes.", "A calculation may also rest on runs that weren't added for it."]}}